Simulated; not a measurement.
{"formula": "Mg3Ir4Ge4", "space_group": "Immm", "property": "optical response and colour of a metal", "method": {"name": "r²SCAN", "program": "dft", "known_error": "In our tests on 21 metals, its reflectance near 633 nm missed the measured one by 4 percentage points in the median, but by 19 to 28 in copper, TiN and AuAl₂, and in an earlier test by 38 in VN."}, "notes": ["The spectrum is that of independent particles, without local fields or spin–orbit coupling. The free electrons' damping isn't calculated, but taken as 0.1 eV. The transitions between bands are smeared by 0.1 eV, and their lifetimes, which would smooth peaks and dips, are left out.", "A reflectance is a flat surface's at normal incidence, and the colour is that of its mirror reflection in daylight. They and ε are means over polarisations. The film is free-standing and has that mean ε, and the sunlight is AM1.5G. The sphere is far smaller than the wavelength, and a value for a range is a mean over photon energy.", "The lowest plasmon is taken as the first energy at which ε₁ rises through zero with an ε₂ under 2, or under 5 if that zero is sharp. The strongest peak of energy loss can lie far higher. Over 8 eV ε₁ often grazes zero, so the plasmon can be many eV wide, and another zero could have counted. Its energy hasn't been tested against measurement."], "values": {"unscreened_plasma_energy_of_free_electrons_eV": 3.85, "least_unscreened_plasma_energy_over_polarisations_eV": 3.47, "polarisation_of_plasmon_and_onset": "along c", "lowest_plasmon_eV": 19.44, "interband_onset_eV": null, "reflectance_percent": {"450 nm": 45, "550 nm": 47, "633 nm": 52, "650 nm": 53}, "permittivity_at_633_nm": {"ε1": 2.3, "ε2": 17}, "interband_ε2": {"0.5 eV": 59, "0.75 eV": 39, "1 eV": 25, "1.25 eV": 21, "1.5 eV": 19, "2 eV": 16, "3 eV": 14, "5 eV": 11}, "colour_CIELAB": {"L*": 75, "a*": 2, "b*": 3, "C*": 4}, "sunlight_absorbed_by_an_opaque_piece_percent": 47, "daylight_through_a_10_nm_film_percent": 29, "width_of_hyperbolic_range_eV": 0.0, "absorption_of_a_small_sphere_in_water_um2_per_um3": {"400 to 700 nm": 14, "700 to 1350 nm": 5.5}, "mean_interband_ε2_from_800_to_2500_nm": 30}, "structure": {"cell": {"a": 3.01, "b": 8.061, "c": 14.484}, "sites": [["Mg", "2a", 0, 0, 0], ["Mg", "4j", 0.5, 0, 0.4009], ["Ir", "4h", 0, 0.2244, 0.5], ["Ir", "4i", 0, 0, 0.2379], ["Ge", "8l", 0, 0.2871, 0.3351]], "relaxed_in": "r²SCAN", "starting_structure": "a calculated one from the Alexandria database"}, "ground_state": {"method": "r²SCAN", "program": "dft", "energy_above_hull_meV_per_atom": 100, "magnetic_order": "none"}, "notes_on_the_results": {"notes": ["The free electrons' plasma energy is 3.85 eV (3.5 along a, 3.7 along b and 4.4 along c). The plasmon is given for light polarised along c, where the crystal conducts best. That polarisation's ε₁ first rises through zero at 2.36 eV, but with an ε₂ of 13 that is too damped to count as a plasmon. The lowest zero that is sharp, or has little loss, is the plasmon at 19.44 eV.", "For light polarised along c, the ε₂ of the transitions between bands is already over 1 at 0.3 eV, the lowest energy that is looked at, so no onset is given. A clear window, in which it stays under 1 just above the plasmon, is looked for only where the plasmon lies under 5 eV.", "At 633 nm, by axis, ε is 12 + 14i along a, 2.3 + 22i along b and −7.5 + 15i along c. Depending on the polarisation, it reflects 42% along a, 53% along b and 61% along c, a contrast of 19 points.", "The absorption of a small sphere of it in water has no strong, clear peak between 0.5 and 5 eV, but rises to 41 μm² per μm³ by 5 eV. The sphere's plasmon needs ε₁ near −3.5 and a small ε₂.", "From 3.62 eV to 5.52 eV, ε₁ is negative for one polarisation and positive for another, and that is the widest of several such stretches. But to count as hyperbolic it has to be larger in size than ε₂ in both, and no such range is 0.05 eV wide. Within that stretch it comes nearest at 4.04 eV, where ε is 5.7 + 11i along a, 4.6 + 10i along b and −3.1 + 12i along c."]}, "run_times": {"this_property": ["r²SCAN single point with independent-particle optics (11 atoms, 405 k-points, 152 bands, k·p interpolation between the k-points): 3.7 min on 4 vCPUs (Intel Xeon)."]}}